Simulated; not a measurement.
{"material": "amorphous Sb₄₁Te₃₁Se₂₈", "nominal_atomic_percent": {"Sb": 41.0, "Se": 28.0, "Te": 31.0}, "how_its_cells_were_made": "A learned potential (a NEP) cooled 6 melts of about 100 atoms (starting temperature 1200 K) at 0.7 to 6.3 K/ps, under 0.3 GPa, and another, PET-MAD, annealed them. VASP, in r²SCAN+rVV10 without spin, then relaxed each glass's atoms and volume at 0 K. The melts were cooled under a load, which was chosen to bring six trial glasses near their measured densities. So fast a quench leaves more disorder than a real glass has, and the composition may really crystallise or unmix.", "cell": "Number 5 of 6. One cell's values scatter about the glass's.", "atoms_in_the_cell": {"Sb": 40, "Se": 27, "Te": 30}, "structure": {"method": "A learned potential's quench, last relaxed in r²SCAN+rVV10 by our DFT code.", "cubic_cell_side_angstrom": 14.778, "positions_angstrom": {"Sb": [[9.9, 3.25, 4.76], [10.8, 5.3, 1.01], [10.09, 10.97, 4.19], [0.5, 4.04, 9.95], [1.16, 1.94, 6.42], [3.32, 8.89, 2.18], [7.85, 13.67, 6.87], [3.54, 1.45, 9.68], [12.34, 6.97, 4.32], [8.74, 0.92, 14.29], [5.34, 5.26, 9.46], [8.58, 7.36, 5.63], [5.59, 3.4, 13.36], [6.11, 14.32, 13.7], [3.95, 7.1, 5.83], [3.4, 4.9, 2.05], [8.8, 5.17, 11.04], [8.76, 12.11, 1.75], [3.03, 11.1, 13.19], [11.21, 1.08, 8.92], [7.06, 6.28, 3.45], [8.67, 9.04, 10.79], [13.67, 12.6, 0.42], [12.56, 0.1, 12.46], [13.47, 13.83, 4.59], [3.74, 11.39, 5.18], [2.4, 0.94, 14.15], [3.18, 7.01, 13.28], [13.62, 8.53, 2.15], [7.01, 0.88, 3.11], [1.62, 12.19, 8.73], [11.87, 4.0, 11.93], [0.43, 2.57, 0.87], [5.78, 12.05, 9.96], [3.34, 0.54, 3.35], [1.96, 8.16, 9.66], [10.7, 11.65, 8.47], [14.0, 9.82, 5.97], [12.17, 8.54, 13.3], [12.79, 7.39, 9.28]], "Se": [[2.03, 6.81, 3.32], [14.06, 12.01, 7.3], [9.57, 7.06, 9.32], [5.22, 5.04, 4.82], [9.78, 5.21, 6.43], [0.17, 7.61, 7.72], [6.56, 6.35, 11.61], [12.8, 14.08, 10.0], [8.34, 4.09, 2.87], [8.02, 3.44, 14.27], [4.56, 2.0, 0.58], [3.14, 10.39, 7.59], [0.1, 13.76, 13.15], [11.72, 9.71, 0.81], [10.85, 10.46, 10.8], [9.2, 14.19, 9.13], [1.79, 10.64, 3.66], [10.31, 2.0, 11.21], [0.96, 1.22, 8.92], [10.09, 7.76, 3.37], [12.69, 10.84, 3.68], [9.39, 0.73, 2.1], [6.19, 1.38, 11.79], [14.18, 2.85, 12.07], [1.61, 2.54, 3.2], [1.77, 4.74, 0.02], [5.59, 13.98, 8.17]], "Te": [[11.54, 2.85, 14.58], [2.32, 13.66, 1.34], [10.65, 13.56, 5.25], [5.5, 9.23, 4.45], [11.29, 12.6, 13.71], [1.43, 8.79, 14.6], [4.53, 9.17, 11.81], [12.45, 4.39, 3.13], [5.14, 6.77, 0.59], [7.49, 3.49, 9.17], [2.18, 4.94, 7.3], [13.29, 6.37, 0.02], [2.94, 3.5, 11.5], [6.75, 12.85, 3.67], [13.14, 1.54, 5.91], [4.2, 3.01, 7.29], [7.45, 1.72, 5.82], [4.94, 11.44, 0.69], [5.98, 7.52, 7.85], [8.09, 10.74, 7.91], [7.31, 9.89, 0.72], [13.11, 0.16, 1.95], [3.57, 13.29, 11.29], [0.39, 6.59, 11.46], [9.52, 7.67, 13.26], [12.48, 4.63, 8.7], [7.66, 12.61, 12.03], [11.48, 8.98, 7.07], [1.91, 14.05, 5.46], [0.59, 10.4, 10.71]]}}, "density": {"method": "The volume that VASP's r²SCAN+rVV10 gave after the learned potential's quench.", "known_error": "It was about 4% under the measured density in 32 chalcogenide glasses and films.", "g_per_cm3": 5.57}, "thermal_conductivity": {"method": "Calculated by the harmonic theory of Allen and Feldman, in r²SCAN+rVV10 without spin, by our plane-wave PAW DFT code. That relaxed the cell's atoms again at its volume, to 0.003 eV/Å, and found its force constants by perturbation theory, at 300 eV and Γ. They were interpolated to 4×4×4 wavevectors, with the long-ranged forces of the Born charges. A mode's diffusivity sums its couplings to the others by the heat flux, and we gave that sum's delta function a Gaussian's standard deviation of 0.3 meV, which is four spacings of the lower half of the modes. The modes have Bose–Einstein statistics, and the structure is frozen at every temperature. Anharmonicity, the long free paths of sound waves, any electrons' heat and a film's interfaces are left out.", "known_error": "It usually reads low, and it failed its check on changes. For about 35 chalcogenide glasses and films at room temperature, it gave a median of about 0.75 of the measured value, and 0.6 to 1.15 for eight in ten. Most bulk selenides read about 0.7, as did Ge₂Sb₂Te₅, the best-measured film, while one laboratory's films and two Te-rich glasses mostly read high. It followed the changes among bulk Ge–Ga–Se glasses, but among like tellurides it did worse than assuming none. Other temperatures are unchecked, and many such glasses soften or crystallise below 600 K.", "at_300_k_w_per_m_k": 0.168, "along_x_y_and_z_at_300_k_w_per_m_k": [0.155, 0.177, 0.174], "by_temperature_w_per_m_k": {"100 K": 0.156, "150 K": 0.163, "200 K": 0.166, "250 K": 0.168, "300 K": 0.168, "400 K": 0.169, "500 K": 0.17, "600 K": 0.17}}, "dielectric_response": {"method": "Perturbation theory in r²SCAN+rVV10 by our DFT code, on one shifted k-point, with the ions' part from the harmonic modes at Γ. One soft mode can dominate that part in a cell.", "known_error": "These weren't checked against measurements, and defect levels in a quenched cell's gap can inflate them. In 99 chalcogenide cells the electronic constant was a median 6% above that of a method in VASP, and the static one 9%. In this cell, the program warned that the k-points may be too few for this response.", "electronic_dielectric_constant": 15.2, "static_dielectric_constant": 40.1, "mean_born_charges_e": {"Sb": 3.29, "Se": -2.4, "Te": -2.23}}, "notes_on_the_results": {"remarks": ["3 of the 6 melts showed Bragg peaks at first, and ended amorphous only when cooled again, faster."]}, "run_times": ["r²SCAN+rVV10 relaxation, perturbation theory with a field and Allen–Feldman sums in our DFT code (97 atoms): 1,164 s on 16 vCPUs (AMD EPYC)."]}